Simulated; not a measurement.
{"formula": "MnZn6Ga", "space_group": "Amm2", "property": "magnetocrystalline anisotropy and orbital moments", "method": {"name": "r²SCAN with spin–orbit coupling, in the projected form, by second variation, summed by tetrahedra", "program": "dft", "known_error": "On 20 ferromagnetic metals in our tests, given their measured structures and orders, it had the measured easy direction for 16 and the anisotropy constant within a factor of two for 10, but another order can reverse its sign. r²SCAN has no unique form for spins that can tilt. On 60 random magnets with small cells, in the DFT code but with smearing, older PAW data and coarser k-meshes, the spin–orbit part in its multicollinear form, which we trust less, differed from the projected form's by a median of 21%, and had the other sign for 6. In the projected form, second variation came within 10% of self-consistent runs for 56 of the 58 of those that had both."}, "notes": ["These values belong to the calculated collinear order, which may well not be the real one, and another order would have others.", "The anisotropy is for 0 K, and includes the dipolar energy. We haven't tested the orbital moments against measurements.", "The remaining notes are on the crystal's structure and ground state.", "r²SCAN can give a metal moments that are too large, or that the real one lacks, and can choose the wrong order."], "caution": "The crystal's structure or ground state is in some doubt; see the notes after the results.", "values": {"anisotropy_constant_MJ_per_m3": 0.01, "anisotropy_energy_meV_per_magnetic_atom": 0.0074, "easy_axis": "[0 1 −0.58]", "hard_axis": "[0 0.60 1]", "direction_is_clear_of_the_k_point_error": true, "orbital_moments_μB": {"spins along [0 1 −0.58]": {"Mn": 0.014}, "spins along a": {"Mn": 0.01}}}, "structure": {"cell": {"a": 3.856, "b": 7.7, "c": 7.798}, "sites": [["Mn", "2a", 0, 0, 0], ["Zn", "2a", 0, 0, 0.4952], ["Zn", "2b", 0.5, 0, 0.2456], ["Zn", "4d", 0, 0.2462, 0.2512], ["Zn", "4e", 0.5, 0.248, 0.5048], ["Ga", "2b", 0.5, 0, 0.7611]], "relaxed_in": "r²SCAN", "starting_structure": "a calculated one from the Alexandria database"}, "ground_state": {"method": "r²SCAN", "program": "dft", "energy_above_hull_meV_per_atom": 57, "magnetic_order": "antiferromagnetic"}, "notes_on_the_results": {"notes": ["In the calculated order, spins are opposed in all of the Mn–Mn pairs at 3.86 Å and in half at 5.48 Å. The real crystal's pattern can be another.", "Spin–orbit coupling is added to the collinear state by second variation. In r²SCAN the spin moments within atomic spheres are Mn ±3.64 μB.", "The easiest direction is [0 1 −0.58]. Spins along a cost 0.0074 meV per magnetic atom more, and along [0 0.60 1], the hardest, 0.0587. The barrier between the first two is K = 0.0102 MJ/m³, to within about 0.0039 from the k-points and how they are summed. The order has less symmetry than the crystal, and this is for the domain whose spins are reversed by the shortest step along [0 1 −1] and kept by that along [011].", "In meV per magnetic atom, the energy along a less that along [0 1 −0.58] is made of −0.0194 from spin–orbit coupling in second variation with smearing, +0.0010 from removing the smearing and +0.0257 from the dipolar fields between the atoms (without a sample's shape). Half the change in each element's spin–orbit energy is Mn −0.0077, Zn −0.0023, Ga −0.0100. That splits what two elements cause together equally between them, and would add up to the first part if second order were exact.", "Orbital moments are means over a site's atoms, projected on orthogonalised (Löwdin) atomic orbitals, in second variation, and positive where parallel to the atom's spin.", "The dipolar part is summed over the spin density of the run without spin–orbit coupling. It leaves out each atom's field on itself, taking an atom to be all the points that lie nearest to it. With touching spheres as the atoms, it would be +0.0262 meV per magnetic atom, in place of +0.0257.", "In its projected form, r²SCAN sees the spin density only along the direction that is being tested, so a tilt of the spins away from that direction has no exchange field.", "The finest k-mesh has 1,536 points. The directions' energies are summed on it by tetrahedra, which have no smearing but converge more slowly with the k-mesh. The density, the spin and orbital moments and the elements' shares have a Gaussian smearing of 0.1 eV. The PAW data and the cutoff, of 528 eV, are the defaults of the DFT code.", "The remaining notes are on the crystal's structure and ground state.", "In its magnetic order, a distortion strains the crystal by up to 2.7% and shifts atoms by up to 0.02 Å, which is averaged out in the structure that is given."]}, "run_times": {"this_property": ["r²SCAN single point (16 atoms, 192 k-points, spin-polarised): 41 s on 8 vCPUs (Intel Xeon).", "NumPy and SciPy, dipolar sum over the spin density: 5 s on 8 vCPUs (Intel Xeon).", "r²SCAN single point with force-theorem magnetic anisotropy, continued from the converged state (16 atoms, 192 k-points, 1,536-point k-mesh for the non-self-consistent bands, spin-polarised): 8.6 min on 8 vCPUs (Intel Xeon).", "Together these used 75 vCPU-minutes."]}}